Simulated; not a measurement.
{"formula": "Ge2TeSe", "space_group": "Pm", "property": "point defect", "of": {"defect": "interstitial H"}, "method": {"name": "r²SCAN+rVV10 supercell at one k-point, searched from several starting structures in PBEsol, corrected for its size, and set against HSE06's band edges", "program": "VASP 6.6.1, with our DFT code for the band edges and the permittivity, and pydefect 0.10.1 for the correction", "known_error": "Hydrogen's levels were 0.07 eV from measured ones on average in eight semiconductors; formation energies were 0.5 eV off for Schottky and Frenkel pairs, nearly all in halides, and a like calculation of neutral oxygen vacancies was 0.8 eV off; those tests had no host whose gap r²SCAN closes."}, "notes": ["Charges from +1 to −1 were calculated, in a supercell of 48 atoms whose images lie 11.1 Å apart. There, at one mean-value k-point, away from Γ, VASP relaxed twelve defect structures with PBEsol, and then, with r²SCAN+rVV10, the best at each charge that the defect held. A relaxation stops, often at its first step in the second functional, once it is predicted to gain under 4 meV more in the first or 8 meV in the second, and that gain is counted. One that runs out of steps may have up to 50 meV left. The size correction (after Kumagai and Oba) uses a static permittivity of 37 to 99 by axis, from our DFT code's perturbation theory with r²SCAN. That functional gives this crystal next to no gap, so the permittivity is a rough one, from a coarse k-mesh that avoids the points of high symmetry.", "H₂ is taken as no richer than at 1000 K and 1 bar, and all else is at 0 K."], "caution": "Some of these results are doubtful; see the notes after them.", "structure": {"cell": {"a": 4.276, "b": 4.045, "c": 5.91, "beta": 94.32}, "sites": [["Ge", "1a", 0, 0, 0], ["Ge", "1b", 0.4645, 0.5, 0.4688], ["Te", "1a", 0.9223, 0, 0.5162], ["Se", "1b", 0.3965, 0.5, 0.03]], "relaxed_in": "r²SCAN+rVV10", "starting_structure": "an ordered model of a disordered alloy, made by putting other elements into a structure from the Materials Project or the Crystallography Open Database and relaxing it with the learned potential PET-OMat"}, "values": {"host_band_gap_eV": 0.2, "stable_charges": [0, -1], "transition_levels": [{"charges": "0/-1", "above_valence_band_eV": 0.0, "below_conduction_band_eV": 0.2, "kind": "shallow acceptor"}], "formation_energy_with_fermi_level_at_valence_band_top_eV": {"+1": 1.84, "0": 1.39, "-1": 1.4}, "formation_energy_with_fermi_level_in_mid_gap_eV": 1.29, "growth_for_these_energies": {"favours_the_defect": "most", "chemical_potentials_from_elements_at_0_K_eV": {"H": -0.71}, "in_equilibrium_with": ["H₂ gas at 1000 K and 1 bar"]}}, "ground_state": {"method": "r²SCAN+rVV10", "program": "our DFT code", "energy_above_hull_meV_per_atom": 58, "magnetic_order": "none"}, "notes_on_the_results": {"notes": ["Aligned by the mean electrostatic potential, HSE06's valence-band top lies 0.05 eV below r²SCAN+rVV10's, and its conduction-band bottom 0.13 eV above r²SCAN+rVV10's, whose gap is 0.03 eV with the supercell's settings. Since its bands meet or nearly do, r²SCAN+rVV10's edges needn't be the same states as HSE06's, so whatever rests on them is rough. Spin–orbit coupling is left out, and may narrow that gap by up to a few tenths of an eV. Unless it is said below, a deep level stays put while those edges move, so its depth changes by that edge's shift.", "The level (0/−1) is shallow: no deeper state of its hole was found by a search that began in PBEsol, and a hydrogen-like model with a calculated band mass of 0.11 free-electron masses binds it by under 0.01 eV. No positive state was found to be stable in the gap (though the crossing (+1/−1) lies only 0.22 eV inside the valence band).", "At a charge of −1, it has 2 Ge at 1.71 to 1.87 Å, and one Se atom has moved 0.8 Å away from it.", "At a charge of +1 it or the atoms near it can rearrange, but the best such structure that was found misses being stable by 0.44 eV where it comes nearest: it has 1 Se at 1.61 Å and 1 Ge at 1.92 Å.", "Only its likeliest places were calculated, so a lower one may have been missed. With so narrow a gap in r²SCAN the bands are far from parabolic, so the band mass is rough, and so is a shallow level's depth. Only the nearest neighbours are listed, so longer bonds may be left out.", "The remaining notes are on the crystal's structure and ground state.", "The ground state's bands, in r²SCAN+rVV10, touch or overlap only slightly, and that functional can close a real gap."]}, "run_times": {"this_property": ["Our DFT code, r²SCAN single point, 2 runs (4 atoms): 5 s (90 k-points) and 8 s (350 k-points) on 4 vCPUs (AMD EPYC).", "Our DFT code, r²SCAN single point with band energies, 6 runs (4 atoms): from 6 s (216 k-points, bands at 20 k-points) to 15 s (216 k-points, bands at 339 k-points) on 4 vCPUs (AMD EPYC), summing to 53 s.", "Our DFT code, r²SCAN single point with band energies (4 atoms, 216 k-points, bands at 2,024 k-points): 24 s on 16 vCPUs (AMD EPYC).", "Our DFT code, HSE06 single point with band energies, 4 runs (4 atoms, 168 k-points): from 54 s (bands at 3 k-points) to 3.1 min (bands at 9 k-points) on 16 vCPUs, summing to 6.4 min.", "Our DFT code, r²SCAN DFPT permittivity and Born charges with their ground state (4 atoms, 72 k-points): 79 s on 4 vCPUs (AMD EPYC).", "Our DFT code, r²SCAN DFPT Γ-point phonons with their ground state (4 atoms, 72 k-points): 3.1 min on 4 vCPUs (AMD EPYC).", "pydefect, finite-size charge corrections, 12 runs: 2 to 3 s each on 4 vCPUs, summing to 29 s.", "Its runs, timed or not, include those on the perfect crystal, and any on an element, but not those behind its hull of competing phases."]}}